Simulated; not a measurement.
{"material": "amorphous Mg₀.₈Si₀.₂O₀.₈₇N₀.₂₂ on GaN", "family": "amorphous insulators on GaN and silicon carbide", "design": {"channel": "GaN", "host": "Mg", "guest": "Si", "share": 0.2, "nitrogen": 0.2}, "what": "one cell of amorphous Mg₀.₈Si₀.₂O₀.₈₇N₀.₂₂", "formula": "Mg51N14O56Si13", "method": "Quenched from the melt with the learned potential PET-MAD, which also gave the vibrations, and relaxed with its cell in r²SCAN (our DFT code). The gap with vibrations is from one snapshot, so its difference from the gap at rest is noisy. A gap is at Γ. It passes over one filled level for every 20 anions, and up to as many empty ones that are spread over fewer than ten atoms. The optical permittivity is from r²SCAN in VASP.", "check_against_measurements": {"summary": "Barriers for holes were compared with 18 photoemission values from three groups, mostly of simple oxides on GaN. A change of insulator within one group's values was 0.63 eV off, against 1.03 eV for predicting no change, but among the metal oxides alone it was hardly better than predicting no change. Barriers for electrons failed the same check (1.6 eV off, no better than no change), and oxynitrides, the interface's own dipole and the other properties are unchecked.", "properties": {"barrier for holes": {"bar": "missed, with an error in a change of 0.63 eV, where 0.5 was allowed and predicting no change gives 1.03", "least_change_taken_as_resolved": "0.65 eV"}}, "failed": {"barrier for electrons": "an error in a change of 1.63 eV, against a bar of 0.50 and 1.60 for predicting no change"}}, "known_limit": "Against 12 measured cases on GaN and SiC, ten of this method's conduction edges were within about 0.8 eV, as often high as low. MgO's was about 3 eV too low, and that of an oxide of Al and Ti 1.5 eV too high. So a change in the barrier for electrons between insulators was no better than predicting none.", "caveats": ["By our own rule, a cell is partly crystallised if its cations' strongest Bragg peak is over half a perfect crystal's. Glassy ones have 0.15 to 0.4 of it, and some lie between.", "The hybrid's gaps of these glasses can miss those of real films by about 2 eV either way. Silica's is 9.9 eV against a measured 8.9 (Afanas'ev and Stesmans, 2000), and MgO's barriers on GaN are 2.3 eV for holes and 0.1 for electrons, against a measured 1.2 and 2.8 (Supardan and colleagues, 2019)."], "quench_ps": 14.4, "partly_crystallised": false, "density_g_cm3": 2.875, "optical_permittivity_zz": 3.01, "gap_ev": {"r2scan": 3.04, "hse06": 3.884, "dielectric_dependent_pbe0": 5.308, "dielectric_dependent_pbe0_with_vibrations": 5.146}, "cations": {"Mg": {"anions_around": 4.549, "median_bond_angstrom": 2.048}, "Si": {"anions_around": 4.0, "median_bond_angstrom": 1.667}}, "largest_force_left_ev_angstrom": 0.043, "structure_from_learned_potential": {"lattice_angstrom": [[11.628, 0.0, 0.0], [0.0, 11.628, 0.0], [0.0, 0.0, 11.628]], "sites_fractional": [["Mg", 0.3403, 0.258, 0.7061], ["O", 0.6376, 0.3927, 0.2619], ["O", 0.2583, 0.9833, 0.1326], ["Mg", 0.5731, 0.3836, 0.8474], ["N", 0.3164, 0.0415, 0.3485], ["O", 0.0798, 0.3873, 0.4122], ["O", 0.2158, 0.5734, 0.321], ["O", 0.768, 0.5722, 0.3538], ["Mg", 0.927, 0.011, 0.746], ["Mg", 0.9813, 0.9658, 0.3264], ["O", 0.7309, 0.1771, 0.5754], ["Mg", 0.5675, 0.6523, 0.8201], ["Mg", 0.0135, 0.1418, 0.9457], ["Si", 0.5089, 0.2213, 0.0408], ["O", 0.4335, 0.7871, 0.8262], ["O", 0.6663, 0.0514, 0.2551], ["Mg", 0.6902, 0.3156, 0.4912], ["Mg", 0.1388, 0.8947, 0.5503], ["N", 0.5697, 0.9739, 0.4577], ["Si", 0.6817, 0.9578, 0.3618], ["Mg", 0.1498, 0.3412, 0.1063], ["O", 0.3312, 0.1109, 0.8129], ["O", 0.9811, 0.6582, 0.2879], ["Mg", 0.258, 0.6341, 0.1619], ["Mg", 0.2058, 0.0183, 0.7499], ["O", 0.2563, 0.6237, 0.8445], ["O", 0.0254, 0.7215, 0.8333], ["Mg", 0.2371, 0.4079, 0.3603], ["Mg", 0.5848, 0.0034, 0.1014], ["Mg", 0.3059, 0.7375, 0.6743], ["N", 0.4876, 0.0912, 0.9764], ["O", 0.7838, 0.7175, 0.5699], ["O", 0.8657, 0.5471, 0.748], ["O", 0.3765, 0.2174, 0.5392], ["Si", 0.4936, 0.8682, 0.7286], ["Si", 0.2685, 0.5206, 0.7482], ["Mg", 0.9957, 0.2764, 0.3167], ["O", 0.389, 0.6977, 0.072], ["Mg", 0.6942, 0.769, 0.0078], ["O", 0.4016, 0.3838, 0.3715], ["Mg", 0.1892, 0.1235, 0.2227], ["O", 0.9706, 0.322, 0.7], ["O", 0.8207, 0.1209, 0.8339], ["Mg", 0.3166, 0.6826, 0.407], ["Mg", 0.8571, 0.1396, 0.4704], ["O", 0.1442, 0.1726, 0.0494], ["Si", 0.0528, 0.2103, 0.6737], ["Mg", 0.1916, 0.1474, 0.465], ["Mg", 0.0038, 0.7416, 0.1516], ["O", 0.0861, 0.1415, 0.7901], ["O", 0.3146, 0.7994, 0.282], ["O", 0.0122, 0.8598, 0.4518], ["Mg", 0.071, 0.7011, 0.4294], ["Mg", 0.8772, 0.658, 0.9067], ["Mg", 0.3939, 0.3324, 0.2026], ["O", 0.2053, 0.877, 0.8648], ["Mg", 0.015, 0.6233, 0.6958], ["Mg", 0.8679, 0.8689, 0.5328], ["Mg", 0.1246, 0.5966, 0.9605], ["O", 0.2135, 0.7446, 0.5311], ["Mg", 0.5072, 0.8176, 0.5079], ["O", 0.0566, 0.1212, 0.3483], ["O", 0.4506, 0.4989, 0.1633], ["Mg", 0.7153, 0.9755, 0.8463], ["O", 0.06, 0.9036, 0.704], ["Mg", 0.0534, 0.5122, 0.2916], ["N", 0.5015, 0.6604, 0.4207], ["O", 0.6213, 0.5229, 0.7182], ["Mg", 0.7824, 0.6446, 0.1947], ["O", 0.3194, 0.4012, 0.7987], ["O", 0.2208, 0.4905, 0.058], ["Mg", 0.8515, 0.5712, 0.4986], ["Mg", 0.5273, 0.5079, 0.3191], ["O", 0.7523, 0.361, 0.792], ["Mg", 0.1249, 0.9125, 0.0574], ["Mg", 0.0686, 0.4242, 0.5726], ["O", 0.8207, 0.2697, 0.3625], ["N", 0.5832, 0.7743, 0.6593], ["O", 0.7783, 0.4376, 0.5731], ["Si", 0.4945, 0.6043, 0.0694], ["O", 0.0074, 0.5856, 0.5352], ["N", 0.612, 0.6672, 0.1302], ["O", 0.3807, 0.2879, 0.0299], ["O", 0.1594, 0.2627, 0.6023], ["Mg", 0.5099, 0.5538, 0.5817], ["Si", 0.4643, 0.2996, 0.467], ["N", 0.9733, 0.5206, 0.9659], ["O", 0.6846, 0.8239, 0.3159], ["O", 0.357, 0.575, 0.6521], ["O", 0.9138, 0.3028, 0.9786], ["O", 0.5052, 0.2363, 0.7792], ["Mg", 0.6348, 0.4422, 0.0955], ["Mg", 0.2996, 0.127, 0.9936], ["O", 0.8155, 0.9846, 0.4115], ["N", 0.5148, 0.5309, 0.9445], ["Mg", 0.8019, 0.4218, 0.278], ["Mg", 0.4918, 0.0797, 0.3194], ["Mg", 0.9405, 0.4141, 0.837], ["Si", 0.3325, 0.9351, 0.2469], ["O", 0.5053, 0.1944, 0.1818], ["O", 0.7983, 0.4785, 0.1126], ["Mg", 0.7645, 0.2448, 0.9309], ["Mg", 0.6546, 0.0313, 0.6069], ["Si", 0.9233, 0.4269, 0.0634], ["O", 0.3918, 0.8812, 0.6267], ["O", 0.2206, 0.0332, 0.5836], ["O", 0.8542, 0.7386, 0.0668], ["Si", 0.065, 0.8568, 0.8387], ["O", 0.137, 0.5038, 0.7054], ["Si", 0.7268, 0.7845, 0.6961], ["O", 0.5584, 0.2179, 0.405], ["Si", 0.7523, 0.475, 0.7049], ["Si", 0.4762, 0.1079, 0.8304], ["O", 0.2352, 0.2872, 0.2429], ["Mg", 0.6784, 0.6931, 0.4221], ["Mg", 0.3538, 0.4452, 0.9653], ["O", 0.9615, 0.125, 0.6073], ["N", 0.5493, 0.001, 0.7587], ["Mg", 0.6596, 0.2269, 0.2668], ["O", 0.4714, 0.9332, 0.2069], ["N", 0.9937, 0.9501, 0.925], ["Mg", 0.3089, 0.7603, 0.9391], ["O", 0.7115, 0.9388, 0.0135], ["Mg", 0.8187, 0.2292, 0.7009], ["N", 0.6236, 0.2968, 0.0034], ["Mg", 0.8757, 0.911, 0.0504], ["Mg", 0.5192, 0.7705, 0.2446], ["N", 0.7292, 0.7389, 0.8371], ["N", 0.7852, 0.9204, 0.6807], ["N", 0.9919, 0.3887, 0.1854], ["O", 0.5398, 0.3918, 0.5389], ["O", 0.1503, 0.7361, 0.0627], ["O", 0.9959, 0.9134, 0.1712], ["Mg", 0.3788, 0.0265, 0.5221]]}, "structure_after_r2scan": {"lattice_angstrom": [[11.837, -0.038, 0.314], [-0.038, 11.511, 0.04], [0.314, 0.04, 11.44]], "sites_fractional": [["Mg", 0.3622, 0.263, 0.7272], ["O", 0.6513, 0.3984, 0.2924], ["O", 0.2585, 0.9869, 0.1348], ["Mg", 0.581, 0.3897, 0.8597], ["N", 0.3149, 0.0467, 0.3533], ["O", 0.0474, 0.3923, 0.4096], ["O", 0.226, 0.5577, 0.3615], ["O", 0.8017, 0.5884, 0.3391], ["Mg", 0.9142, 0.0097, 0.7394], ["Mg", 0.9767, 0.9581, 0.3166], ["O", 0.733, 0.1806, 0.5729], ["Mg", 0.5697, 0.6524, 0.8251], ["Mg", 0.022, 0.152, 0.9341], ["Si", 0.5104, 0.2241, 0.052], ["O", 0.4243, 0.8031, 0.8453], ["O", 0.6633, 0.0495, 0.2489], ["Mg", 0.6911, 0.3191, 0.4819], ["Mg", 0.1309, 0.8913, 0.5533], ["N", 0.5728, 0.968, 0.4573], ["Si", 0.6826, 0.9531, 0.3555], ["Mg", 0.1467, 0.3413, 0.1033], ["O", 0.3394, 0.1126, 0.8261], ["O", 0.064, 0.6639, 0.2529], ["Mg", 0.2343, 0.6682, 0.1985], ["Mg", 0.2136, 0.0386, 0.7526], ["O", 0.2578, 0.6293, 0.8326], ["O", 0.0314, 0.7202, 0.8329], ["Mg", 0.218, 0.383, 0.3978], ["Mg", 0.5832, 0.9942, 0.1036], ["Mg", 0.2902, 0.7666, 0.7139], ["N", 0.4924, 0.0916, 0.9881], ["O", 0.773, 0.721, 0.562], ["O", 0.867, 0.5442, 0.7418], ["O", 0.3922, 0.2059, 0.5694], ["Si", 0.4905, 0.8724, 0.7372], ["Si", 0.2638, 0.5229, 0.7364], ["Mg", 0.9917, 0.2713, 0.3106], ["O", 0.3871, 0.6867, 0.1076], ["Mg", 0.6969, 0.7663, 0.0028], ["O", 0.3871, 0.3609, 0.3878], ["Mg", 0.1818, 0.1247, 0.2185], ["O", 0.9727, 0.3259, 0.6852], ["O", 0.8159, 0.1224, 0.8313], ["Mg", 0.3194, 0.643, 0.4685], ["Mg", 0.8561, 0.1338, 0.4645], ["O", 0.1465, 0.1692, 0.0449], ["Si", 0.0569, 0.2159, 0.6521], ["Mg", 0.1788, 0.124, 0.4525], ["Mg", 0.0046, 0.7424, 0.1283], ["O", 0.1007, 0.1651, 0.7744], ["O", 0.2757, 0.8075, 0.2995], ["O", 0.0196, 0.857, 0.4411], ["Mg", 0.097, 0.7042, 0.4122], ["Mg", 0.8795, 0.6529, 0.8887], ["Mg", 0.3775, 0.3304, 0.2137], ["O", 0.1972, 0.8783, 0.8124], ["Mg", 0.0618, 0.6648, 0.667], ["Mg", 0.8768, 0.8647, 0.5366], ["Mg", 0.128, 0.6013, 0.9576], ["O", 0.2, 0.7382, 0.5705], ["Mg", 0.5096, 0.8139, 0.5145], ["O", 0.0497, 0.1127, 0.3401], ["O", 0.466, 0.4802, 0.1762], ["Mg", 0.7069, 0.984, 0.8429], ["O", 0.0173, 0.8805, 0.6847], ["Mg", 0.0674, 0.5037, 0.2826], ["N", 0.5064, 0.6559, 0.4257], ["O", 0.6251, 0.5213, 0.7215], ["Mg", 0.774, 0.6361, 0.1753], ["O", 0.3081, 0.4049, 0.7959], ["O", 0.2166, 0.4913, 0.0561], ["Mg", 0.8555, 0.5827, 0.4984], ["Mg", 0.5153, 0.4901, 0.3433], ["O", 0.7476, 0.3577, 0.7892], ["Mg", 0.1246, 0.9265, 0.0497], ["Mg", 0.0429, 0.4421, 0.5671], ["O", 0.8211, 0.2592, 0.3516], ["N", 0.5757, 0.77, 0.6712], ["O", 0.7791, 0.4417, 0.5656], ["Si", 0.4894, 0.5919, 0.0793], ["O", 0.0074, 0.6046, 0.5253], ["N", 0.6115, 0.655, 0.1231], ["O", 0.382, 0.2867, 0.0367], ["O", 0.1536, 0.2638, 0.5578], ["Mg", 0.5197, 0.5575, 0.5917], ["Si", 0.4648, 0.2901, 0.479], ["N", 0.9785, 0.5259, 0.9626], ["O", 0.6816, 0.8215, 0.3004], ["O", 0.3528, 0.5703, 0.6316], ["O", 0.9219, 0.3029, 0.9671], ["O", 0.5112, 0.2432, 0.796], ["Mg", 0.636, 0.4389, 0.1223], ["Mg", 0.3079, 0.1245, 0.0054], ["O", 0.8145, 0.9764, 0.4027], ["N", 0.4948, 0.535, 0.9425], ["Mg", 0.8182, 0.4226, 0.2789], ["Mg", 0.4921, 0.0747, 0.3231], ["Mg", 0.9696, 0.4293, 0.8204], ["Si", 0.3232, 0.9349, 0.2553], ["O", 0.5001, 0.2019, 0.1952], ["O", 0.799, 0.4704, 0.1077], ["Mg", 0.769, 0.2531, 0.9308], ["Mg", 0.6519, 0.0349, 0.6017], ["Si", 0.9266, 0.425, 0.0559], ["O", 0.3946, 0.8862, 0.6346], ["O", 0.2118, 0.0286, 0.5862], ["O", 0.8543, 0.7385, 0.0583], ["Si", 0.0582, 0.859, 0.8207], ["O", 0.1332, 0.5063, 0.6989], ["Si", 0.7195, 0.7854, 0.6939], ["O", 0.5593, 0.2107, 0.4125], ["Si", 0.7555, 0.4738, 0.7038], ["Si", 0.4822, 0.1099, 0.8411], ["O", 0.2169, 0.2891, 0.2502], ["Mg", 0.6845, 0.6905, 0.4095], ["Mg", 0.3472, 0.4415, 0.9615], ["O", 0.9631, 0.1238, 0.6022], ["N", 0.5497, 0.0049, 0.7617], ["Mg", 0.6615, 0.2264, 0.2676], ["O", 0.4615, 0.9203, 0.2137], ["N", 0.0009, 0.9611, 0.9112], ["Mg", 0.3176, 0.7402, 0.9627], ["O", 0.7112, 0.9361, 0.0089], ["Mg", 0.8213, 0.2315, 0.6953], ["N", 0.627, 0.3006, 0.0163], ["Mg", 0.8741, 0.9146, 0.0386], ["Mg", 0.5187, 0.7573, 0.2475], ["N", 0.7298, 0.7315, 0.833], ["N", 0.7744, 0.9237, 0.6765], ["N", 0.9892, 0.387, 0.1788], ["O", 0.5371, 0.3966, 0.5328], ["O", 0.1628, 0.7533, 0.0432], ["O", 0.9896, 0.9132, 0.1572], ["Mg", 0.3729, 0.0292, 0.5305]]}, "run_times": ["r²SCAN and HSE06 on the channel's crystal in our DFT code (4 atoms): 11 s on 16 vCPUs (Intel Xeon).", "melt, quench and vibrations of the glass with PET-MAD, 6 runs (134 atoms): 1,095 to 1,670 s each on 4 vCPUs (Intel Xeon).", "r²SCAN relaxation of the glass in our DFT code, 6 runs (134 atoms): 159 to 777 s each on 16 vCPUs (AMD EPYC, Intel Xeon).", "levels of the glass in our DFT code, once with HSE06 and twice with dielectric-dependent PBE0, 6 runs (134 atoms): 255 to 763 s each on 16 vCPUs (AMD EPYC, Intel Xeon).", "melt and quench of the insulator on the channel with PET-MAD, 10 runs (314 atoms): 781 to 4,268 s each on 16 vCPUs (AMD EPYC, Intel Xeon).", "r²SCAN relaxation of the stack in our DFT code, 10 runs (404 atoms): 307 to 988 s each on 16 vCPUs (AMD EPYC, Intel Xeon)."]}